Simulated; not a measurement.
{"formula": "InTe", "space_group": "R3m", "property": "lattice thermal conductivity", "of": {"temperature_K": 300}, "method": {"name": "the phonons' Boltzmann equation with three-phonon, four-phonon and isotope scattering, and wave-like tunnelling between branches, on forces from r²SCAN+rVV10", "program": "The DFT code, phono3py 4.13 and FourPhonon 1.3, with our own scripts for the force constants", "known_error": "In our test of r²SCAN+rVV10 near 300 K on 14 crystals of layers or chains, and none of molecules, it was typically a factor of 1.4 from the measured value, and mostly too high."}, "notes": ["The conductivity is a mean over directions, for the perfect lattice as it is at 0 K, whether or not that survives to this temperature.", "The force constants were fitted to the forces in 150 randomly displaced supercells, with Born charges found by perturbation theory with r²SCAN.", "Across weak bonds the value is the least sure: in three layered crystals, other random supercells moved it by 11 to 24%, and the ratio of the best direction to the worst by up to 37%.", "The strongest bonds set the cubic forces' share, which says little of a loosely held atom.", "The carriers' medians are weighted by the heat that each mode carries, and that of the free path needn't be the product of the other two. These medians follow whichever modes still carry the heat, so more scattering can raise them.", "The carriers' speed along a direction is only its part that way, and the figures that name no direction are of the mean.", "Branches are counted from the lowest at each wavevector.", "The phonons' mesh has 3,969 wavevectors, and a listed mode's share of the heat is that of all its equivalent wavevectors together. The modes nearest Γ also stand for the longer waves that the mesh misses, so their shares, and those of the lowest frequencies, depend on the mesh. The four-phonon rates are sampled at random, so the lifetime and share of a mode that is scattered mostly that way can be far off.", "The grains' walls are taken to scatter every phonon. The values by axis within one grain include tunnelling.", "An element's sites are numbered in the order in which the structure lists them.", "Wavevectors q are in the reciprocal axes of the conventional cell.", "The values leave out spin–orbit coupling.", "The remaining notes are on the crystal's structure and ground state.", "Without spin–orbit coupling, a narrow gap in r²SCAN+rVV10 of a compound of Sb, Te, Hg or Tl can be too wide as well as too narrow."], "values": {"conductivity_W_per_m_K": 5.3, "conductivity_by_axis_W_per_m_K": {"a": 7.3, "b": 7.3, "c": 1.3}, "isotopically_pure_conductivity_W_per_m_K": 5.4, "conductivity_in_100_nm_grains_W_per_m_K": 2.8, "conductivity_by_axis_within_one_100_nm_grain_W_per_m_K": {"a": 3.8, "b": 3.8, "c": 0.69}, "frequency_below_which_heat_is_carried_in_100_nm_grains_cm-1": {"50%": 38, "90%": 65}, "percent_of_heat_by_the_lowest_three_branches_in_100_nm_grains": 70, "lattice_thermal_diffusivity_mm2_per_s": 4.7, "isochoric_heat_capacity_MJ_per_m3_K": 1.13, "heat_carriers": {"median_free_path_nm": 94, "median_speed_km_per_s": 1.4, "median_lifetime_ps": 58, "percent_of_heat_capacity_that_carries_half_the_heat": 1.9}, "heat_carriers_along_the_best_direction": {"median_speed_km_per_s": 1.2, "median_lifetime_ps": 57, "percent_of_heat_capacity_that_carries_half_the_heat": 1.3}, "heat_carriers_along_the_worst_direction": {"median_speed_km_per_s": 0.73, "median_lifetime_ps": 73, "percent_of_heat_capacity_that_carries_half_the_heat": 0.38}, "frequency_below_which_heat_is_carried_cm-1": {"50%": 31, "90%": 57}, "percent_of_heat_by_frequency_cm-1": {"0 to 10": 8, "10 to 20": 15, "20 to 30": 25, "30 to 40": 24, "40 to 50": 10, "50 to 60": 9, "60 to 70": 5, "over 70": 3}, "percent_of_heat_by_branch": {"1": 16, "2": 35, "3": 30, "4": 9, "5": 7, "6": 1, "7 to 12": 1}, "modes_that_carry_the_most_heat": [{"branch": 3, "at": "q = (1/21, 0, 0)", "equivalent_wavevectors": 6, "frequency_cm-1": 14, "speed_km_per_s": 3.2, "lifetime_ps": 270, "percent_of_heat": 4.4}, {"branch": 2, "at": "q = (1/21, 0, 0)", "equivalent_wavevectors": 6, "frequency_cm-1": 7, "speed_km_per_s": 1.8, "lifetime_ps": 870, "percent_of_heat": 4.3}, {"branch": 3, "at": "q = (1/21, 1/21, 0)", "equivalent_wavevectors": 6, "frequency_cm-1": 23, "speed_km_per_s": 2.8, "lifetime_ps": 190, "percent_of_heat": 1.9}, {"branch": 3, "at": "q = (1/21, 1/21, 1/3)", "equivalent_wavevectors": 12, "frequency_cm-1": 24, "speed_km_per_s": 2.7, "lifetime_ps": 100, "percent_of_heat": 1.7}, {"branch": 3, "at": "q = (2/21, 0, 0)", "equivalent_wavevectors": 6, "frequency_cm-1": 27, "speed_km_per_s": 2.9, "lifetime_ps": 160, "percent_of_heat": 1.5}, {"branch": 3, "at": "q = (0, 1/21, 1/3)", "equivalent_wavevectors": 6, "frequency_cm-1": 15, "speed_km_per_s": 2.7, "lifetime_ps": 140, "percent_of_heat": 1.4}, {"branch": 3, "at": "q = (2/21, 1/21, 0)", "equivalent_wavevectors": 12, "frequency_cm-1": 33, "speed_km_per_s": 2.5, "lifetime_ps": 90, "percent_of_heat": 1.2}, {"branch": 3, "at": "q = (0, 2/21, 1/3)", "equivalent_wavevectors": 6, "frequency_cm-1": 27, "speed_km_per_s": 2.7, "lifetime_ps": 130, "percent_of_heat": 1.1}], "heat_capacity_weighted_anharmonic_linewidth_percent_of_frequency": 1.1, "cubic_forces_at_classical_thermal_displacements_percent_of_harmonic": 20, "four_phonon_percent_of_heat_carrying_phonons_scattering": 16, "tunnelling_percent_of_conductivity": 0}, "measured": ["Measured on InTe (I4/mcm): thermal conductivity 1 W/(m K) (300 K).", "Measured on InTe (I4/mcm): thermal conductivity 0.5 W/(m K) (300 K, lattice part, approximate).", "Measured on InTe (I4/mcm): thermal conductivity 1.2 W/(m K) (single crystal, along c, 300 K, less the electrons' part, PPMS thermal transport option)."], "structure": {"cell": {"a": 4.312, "c": 26.659}, "sites": [["In", "3a", 0, 0, 0], ["In", "3a", 0, 0, 0.1042], ["Te", "3a", 0, 0, 0.2816], ["Te", "3a", 0, 0, 0.4894]], "relaxed_in": "r²SCAN+rVV10", "starting_structure": "a calculated one from the Open Quantum Materials Database"}, "ground_state": {"method": "r²SCAN+rVV10", "program": "dft", "energy_above_hull_meV_per_atom": 0, "magnetic_order": "none"}, "notes_on_the_results": {"notes": ["The conductivity would be 23% higher without four-phonon scattering, and 9% lower in the relaxation-time approximation.", "Our own correction for the longest sound waves, which phono3py's mesh samples poorly, gives 7% of the conductivity.", "By the fitted force constants, the lowest optical mode at Γ is 34 cm⁻¹, moving the atoms mostly perpendicular to c, with 51% of its kinetic energy on In (26% on In1 and 25% on In2) and 49% on Te (25% on Te2 and 24% on Te1); and the lowest mode of the waves that double the cell, at q = (0, 0, 3/2), is 17 cm⁻¹, moving the atoms mostly perpendicular to c, with 51% of its kinetic energy on Te (27% on Te1 and 24% on Te2) and 49% on In (26% on In1 and 22% on In2). Under 40 cm⁻¹ the fit can be off by tens of cm⁻¹, and can hide a weak instability. A mode can be low because its atoms are heavy, so these shares needn't show which atom is held most loosely.", "A separate calculation of its harmonic spectrum, by frozen waves, found no imaginary mode at its own wavevectors."]}, "run_times": {"this_property": ["Drawing of randomly displaced supercells: 2 s on 4 vCPUs (Intel Xeon).", "r²SCAN+rVV10 single point, 68 runs: from 8 s (32 atoms, 6 k-points) to 23 s (32 atoms, 24 k-points) on 16 vCPUs (AMD EPYC), summing to 13 min.", "r²SCAN+rVV10 single point, 86 runs: from 9 s (16 atoms, 2×2×2 k-mesh) to 29 s (24 atoms, 2×2×2 k-mesh) on 4 vCPUs (AMD EPYC), summing to 27 min.", "r²SCAN DFPT permittivity and Born charges with their ground state (4 atoms, 338 k-points, further k-points of its own for the field's response): 33 s on 16 vCPUs (AMD EPYC).", "phono3py and FourPhonon, phonon Boltzmann transport with three-phonon scattering and randomly sampled four-phonon processes, after a fit of force constants to given forces (4 atoms, 3,969 three-phonon q-points): 6.8 min on 16 vCPUs (AMD EPYC).", "Together these used 7.1 vCPU-hours."]}}